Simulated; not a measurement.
{"formula": "La3PtCu3", "space_group": "Imm2", "property": "optical response and colour of a metal", "method": {"name": "r²SCAN", "program": "dft", "known_error": "In our tests on 21 metals, its reflectance near 633 nm missed the measured one by 4 percentage points in the median, but by 19 to 28 in copper, TiN and AuAl₂, and in an earlier test by 38 in VN."}, "notes": ["The spectrum is that of independent particles, without local fields or spin–orbit coupling. The free electrons' damping isn't calculated, but taken as 0.1 eV. The transitions between bands are smeared by 0.1 eV, and their lifetimes, which would smooth peaks and dips, are left out.", "A reflectance is a flat surface's at normal incidence, and the colour is that of its mirror reflection in daylight. They and ε are means over polarisations. The film is free-standing and has that mean ε, and the sunlight is AM1.5G. The sphere is far smaller than the wavelength, and a value for a range is a mean over photon energy. The dip is the lowest clear local minimum from 390 to 750 nm, and its place is only rough.", "r²SCAN puts the filled d bands of Cu too high, so any transitions from them begin too low, in a true metal by some tenths of an eV. r²SCAN misplaces the f levels of La, so the transitions from or to them are unreliable.", "The lowest plasmon is taken as the first energy at which ε₁ rises through zero with an ε₂ under 2, or under 5 if that zero is sharp. The strongest peak of energy loss can lie far higher. Over 8 eV ε₁ often grazes zero, so the plasmon can be many eV wide, and another zero could have counted. Its energy hasn't been tested against measurement."], "values": {"unscreened_plasma_energy_of_free_electrons_eV": 3.33, "least_unscreened_plasma_energy_over_polarisations_eV": 3.02, "polarisation_of_plasmon_and_onset": "along b", "lowest_plasmon_eV": 11.59, "interband_onset_eV": null, "reflectance_percent": {"450 nm": 48, "550 nm": 47, "633 nm": 56, "650 nm": 58}, "permittivity_at_633_nm": {"ε1": -5.4, "ε2": 12}, "dip_in_reflectance": {"wavelength_nm": 490, "reflectance_percent": 43}, "interband_ε2": {"0.5 eV": 81, "0.75 eV": 57, "1 eV": 45, "1.25 eV": 28, "1.5 eV": 19, "2 eV": 11, "3 eV": 10, "5 eV": 5.5}, "plasmonic_quality_−ε1/ε2_at_633_nm": 0.47, "colour_CIELAB": {"L*": 75, "a*": 6, "b*": 2, "C*": 7}, "sunlight_absorbed_by_an_opaque_piece_percent": 39, "daylight_through_a_10_nm_film_percent": 38, "width_of_hyperbolic_range_eV": 0.0, "absorption_of_a_small_sphere_in_water_um2_per_um3": {"400 to 700 nm": 22, "700 to 1350 nm": 5.4}, "mean_interband_ε2_from_800_to_2500_nm": 44}, "structure": {"cell": {"a": 3.948, "b": 4.368, "c": 19.388}, "sites": [["La", "2a", 0, 0, 0], ["La", "2a", 0, 0, 0.3583], ["La", "2b", 0, 0.5, 0.1742], ["Pt", "2b", 0, 0.5, 0.6132], ["Cu", "2a", 0, 0, 0.5354], ["Cu", "2a", 0, 0, 0.8111], ["Cu", "2b", 0, 0.5, 0.7448]], "relaxed_in": "r²SCAN", "starting_structure": "a calculated one from the Alexandria database"}, "ground_state": {"method": "r²SCAN", "program": "dft", "energy_above_hull_meV_per_atom": 58, "magnetic_order": "none"}, "notes_on_the_results": {"notes": ["The free electrons' plasma energy is 3.33 eV (3.2 along a, 3.7 along b and 3.0 along c). The plasmon is given for light polarised along b, where the crystal conducts best. With the transitions between bands, the lowest plasmon lies at 11.59 eV, where that polarisation's ε₁ rises through zero and ε₂, with the free electrons' part, is 0.82.", "For light polarised along b, the ε₂ of the transitions between bands is already over 1 at 0.3 eV, the lowest energy that is looked at, so no onset is given. A clear window, in which it stays under 1 just above the plasmon, is looked for only where the plasmon lies under 5 eV.", "At 633 nm, depending on the polarisation, it reflects 54% along a, 59% along b and 57% along c, a contrast of 5 points.", "The absorption of a small sphere of it in water has no strong, clear peak between 0.5 and 5 eV, but rises to 89 μm² per μm³ by 5 eV. The sphere's plasmon needs ε₁ near −3.5 and a small ε₂.", "From 2.24 eV to 3.29 eV, ε₁ is negative for one polarisation and positive for another, and that is the widest of several such stretches. But to count as hyperbolic it has to be larger in size than ε₂ in both, and no such range is 0.05 eV wide. Within that stretch it comes nearest at 2.74 eV, where ε is 2.7 + 12i along a, −3.1 + 13i along b and −1.9 + 12i along c."]}, "run_times": {"this_property": ["r²SCAN single point with independent-particle optics (7 atoms, 400 k-points, 143 bands, k·p interpolation between the k-points): 2.6 min on 4 vCPUs (AMD EPYC)."]}}